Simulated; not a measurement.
{"formula": "CaY5N6", "space_group": "C2/m", "property": "plasma frequency and Fermi velocity", "method": {"name": "r²SCAN", "program": "The DFT code and BoltzTraP2 26.3.1", "known_error": "In our tests on 28 metals, its plasma frequencies missed the measured ones by 13% in the median and were mostly too high, most of all in the magnets Fe and FeSn, at 1.7 and 2.6 times the measured."}, "notes": ["BoltzTraP2 interpolated the bands from 366 irreducible k-points. The sums over the Fermi surface are at 300 K, without spin–orbit coupling. The plasma frequency is Drude's, unscreened. All electrons are taken to have one mean free path λ, which isn't calculated. Correlations that make electrons heavier are left out."], "structure": {"cell": {"a": 6.012, "b": 10.405, "c": 6.005, "beta": 109.53}, "sites": [["Ca", "2a", 0, 0, 0], ["Y", "2d", 0, 0.5, 0.5], ["Y", "4g", 0, 0.333, 0], ["Y", "4h", 0, 0.1658, 0.5], ["N", "4i", 0.2585, 0, 0.7433], ["N", "8j", 0.243, 0.3278, 0.7457]], "relaxed_in": "r²SCAN", "starting_structure": "a calculated one from the Alexandria database"}, "values": {"plasma_frequency_eV": 2.83, "rms_fermi_velocity_1e5_m_per_s": 2.83, "resistivity_times_mean_free_path_1e-16_ohm_m2": 19.7, "lowest_plasma_frequency_eV": 2.74, "highest_plasma_frequency_eV": 2.94, "resistivity_times_mean_free_path_along_best_axis_1e-16_ohm_m2": 18.0, "resistivity_times_mean_free_path_along_worst_axis_1e-16_ohm_m2": 21.3}, "ground_state": {"method": "r²SCAN", "program": "dft", "energy_above_hull_meV_per_atom": 52, "magnetic_order": "none"}, "notes_on_the_results": {"notes": ["The plasma frequency is 2.94 eV at 16° from c, 2.80 at 16° from the normal to the bc plane and 2.74 along b, with a root mean square of 2.83. On their own k-mesh, these sums have 0.56 states per eV and atom at the Fermi level.", "The resistivity times λ is 18.0 × 10⁻¹⁶ Ω m² at 15° from c, 19.9 at 15° from the normal to the bc plane and 21.3 along b, with a harmonic mean of 19.7.", "The remaining notes are on the crystal's structure and ground state.", "The ground state's Fermi level lies about 0.5 eV below a gap of about 1.0 eV, with 1 hole between them for every 12 atoms."]}, "run_times": {"this_property": ["r²SCAN single point with band energies, 3 runs (12 atoms, 294 k-points): from 16 s (bands at 320 k-points) to 25 s (bands at 366 k-points) on 16 vCPUs, summing to 61 s.", "BoltzTraP2, band interpolation and Boltzmann transport, 2 runs (12 atoms, 6 bands): 3 s (150 irreducible k-points) and 4 s (366 irreducible k-points) on 4 vCPUs (AMD EPYC).", "Together these used 17 vCPU-minutes."]}}